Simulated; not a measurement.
{"formula": "Zr3Zn", "space_group": "Pm-3n", "property": "orbital make-up of the electronic states", "method": {"name": "r²SCAN, with Löwdin's projections of the states", "program": "our DFT code", "known_error": "In our tests on 61 crystals, our DFT code and VASP agreed within 0.05 eV on a centre and 1 point on a share nine times in ten, but another choice of orbitals often changes a share by 10 to 60% of itself, and typically moves a centre by 0.1 eV, or by 0.3 for an early metal's d and 0.7 for a metal's p."}, "notes": ["Our DFT code projects the states on free atoms' orbitals, made orthogonal by Löwdin's method, and our own script averages over energy, so counts and shares are approximate.", "A shell's centre is the mean energy of the middle 80% of its filled states, over all its element's atoms, and its marks are the means around their 10% and 90% points. Its count includes its share of the bonds, so a formally empty shell has one too.", "In our tests against measurement (in arXiv:1505.05245 and arXiv:2007.11150), r²SCAN put the d states of Zn and Cd 1.6 to 3.2 eV too high.", "Energies are from the Fermi level, and states are counted down to −17 eV. A shell may have gaps between its marks, so its centre is a mean and needn't be a level. Weight in a distant band can pull a mark far out, and the centre too.", "Densities of states are of both spins, and are converged to about 5%, except beside narrow peaks and in dips. Those at the Fermi level are averaged over about 0.1 eV, so beside a steep edge they take in its tail.", "The rest of the states lies in shells that aren't named, such as most elements' outer s, or in no orbital, as between the atoms. Most metals' empty p shells aren't projected on, so their neighbours' counts and shares take in part of that weight."], "structure": {"cell": {"a": 5.485}, "sites": [["Zr", "6c", 0.25, 0, 0.5], ["Zn", "2a", 0, 0, 0]], "relaxed_in": "r²SCAN", "starting_structure": "a calculated one from the Alexandria database"}, "values": {"filled_shells": {"Zr 4d": {"electrons_per_atom": 3.3, "centre_eV": -1.23, "lower_mark_eV": -3.2, "upper_mark_eV": -0.2}, "Zn 3d": {"electrons_per_atom": 9.9, "centre_eV": -6.84, "lower_mark_eV": -6.9, "upper_mark_eV": -6.8}}, "states_at_the_fermi_level_per_eV_per_atom": 0.93, "mean_states_per_eV_per_atom_in_ranges_from_the_fermi_level": {"−1.5 to 0 eV": 1.2, "−0.3 to 0 eV": 1.12, "0 to 0.3 eV": 0.39, "0 to 1.5 eV": 1.0}, "shares_at_the_fermi_level_percent": {"Zr 4d": 89, "the rest": 11}, "states_at_the_fermi_level_per_eV_per_atom_of_its_element": {"Zr 4d": 1.1, "Zn 3d": 0.018}}, "ground_state": {"method": "r²SCAN", "program": "our DFT code", "energy_above_hull_meV_per_atom": 37, "magnetic_order": "none"}, "notes_on_the_results": {"notes": ["Within 1.5 eV of the Fermi level the density of states, per eV and atom and averaged over about 0.1 eV, is highest (1.90) at +1.05 eV. It stays above half of that from +0.48 to +1.28 eV. Within 1.5 eV of the Fermi level it is lowest (0.27) at +0.20 eV."]}, "run_times": {"this_property": ["Our DFT code, r²SCAN single point with density of states (8 atoms, 7×7×7 k-mesh, 12×12×12 k-mesh for the density of states): 23 s on 4 vCPUs (AMD EPYC)."]}}